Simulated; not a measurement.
{"formula": "Na2YNpO6", "space_group": "P2_1/c", "property": "orbital make-up of the electronic states", "method": {"name": "r²SCAN, with Löwdin's projections of the states", "program": "our DFT code", "known_error": "In our tests on 61 crystals, our DFT code and VASP agreed within 0.05 eV on a centre and 1 point on a share nine times in ten, but another choice of orbitals often changes a share by 10 to 60% of itself, and typically moves a centre by 0.1 eV, or by 0.3 for an early metal's d and 0.7 for a metal's p."}, "notes": ["Our DFT code projects the states on free atoms' orbitals, made orthogonal by Löwdin's method, and our own script averages over energy, so counts and shares are approximate.", "A shell's centre is the mean energy of the middle 80% of its filled states, over all its element's atoms, and its marks are the means around their 10% and 90% points. Its count includes its share of the bonds, so a formally empty shell has one too.", "What a shell has below the lowest energy that is counted, as in the 2s bands of N, O and F, is left out, so its count can be short.", "Energies are from the valence-band top, and states are counted down to −12 eV. A shell may have gaps between its marks, so its centre is a mean and needn't be a level. Weight in a distant band can pull a mark far out, and the centre too.", "In reality the 5f states of Np are much changed by spin–orbit coupling and by correlation, which are left out, so their figures are only a rough guide.", "The shares of the highest filled and the lowest empty state are means over any states that are degenerate with them. Those within 0.3 eV can differ, since a flatter band nearby can outweigh that state.", "The rest of the states lies in shells that aren't named, such as most elements' outer s, or in no orbital, as between the atoms. Most metals' empty p shells aren't projected on, so their neighbours' counts and shares take in part of that weight.", "The d shells of Y and Np are wide enough to take in part of the neighbours' states, so their weight in the filled states can be too high.", "The remaining notes are on the crystal's structure and ground state.", "Where empty 5f levels set the gap, that in r²SCAN can be far narrower than a hybrid functional's, and we haven't tested it against measurement.", "With spin–orbit coupling a gap in r²SCAN is usually too narrow, so it needn't be nearer the real one than the gap without."], "structure": {"cell": {"a": 5.691, "b": 5.854, "c": 9.959, "beta": 124.85}, "sites": [["Na", "4e", 0.2392, 0.0418, 0.7481], ["Y", "2a", 0, 0, 0], ["Np", "2d", 0.5, 0, 0.5], ["O", "4e", 0.1619, 0.1852, 0.4497], ["O", "4e", 0.2625, 0.7148, 0.443], ["O", "4e", 0.3667, 0.0397, 0.2651]], "relaxed_in": "r²SCAN", "starting_structure": "a calculated one from the Alexandria database"}, "values": {"filled_shells": {"Y 4d": {"electrons_per_atom": 1.1, "centre_eV": -2.34, "lower_mark_eV": -3.5, "upper_mark_eV": -0.6}, "Np 6d": {"electrons_per_atom": 1.8, "centre_eV": -3.08, "lower_mark_eV": -3.6, "upper_mark_eV": -2.2}, "Np 5f": {"electrons_per_atom": 3.5, "centre_eV": -1.89, "lower_mark_eV": -2.7, "upper_mark_eV": -0.5}, "O 2p": {"electrons_per_atom": 4.7, "centre_eV": -1.76, "lower_mark_eV": -3.3, "upper_mark_eV": -0.3}}, "shares_within_0.3_eV_of_the_valence_band_top_percent": {"O 2p": 85, "Np 5f": 7, "Y 4d": 1, "the rest": 7}, "shares_within_0.3_eV_of_the_conduction_band_bottom_percent": {"Np 5f": 100}, "shares_of_the_highest_filled_state_percent": {"O 2p": 85, "Np 5f": 7, "Y 4d": 1, "the rest": 7}, "shares_of_the_lowest_empty_state_percent": {"Np 5f": 99}}, "ground_state": {"method": "r²SCAN", "program": "our DFT code", "energy_above_hull_meV_per_atom": 42, "magnetic_order": "none"}, "run_times": {"this_property": ["Our DFT code, r²SCAN single point with density of states (20 atoms, 75 k-points, 700-point k-mesh for the density of states): 50 s on 16 vCPUs (Intel Xeon)."]}}